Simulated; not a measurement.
{"material": "amorphous Si₃₈B₃₄Al₂₈ oxide", "family": "silicate glasses and oxynitrides", "design": {"base": "Si", "second": "Al", "second_percent": 28, "third": "B", "third_percent": 34, "fourth": null, "fourth_percent": 0, "nitrogen": 0}, "nominal_atomic_percent": {"Al": 10.41, "B": 12.64, "O": 62.83, "Si": 14.13}, "method": "One cell of this glass, which learned potentials quenched from the melt and DFT then relaxed. One cell's values scatter about the glass's. Springs kept the hot anions from pairing. So fast a quench leaves more disorder than a real glass has, and the composition may really crystallise or unmix. VASP then calculated the cells in r²SCAN+rVV10 at one k-point, without spin. A learned potential proposes how the ions follow a strain or a field, and directions in which it slides are pinned. That can leave one cell's modulus a fifth too high. The moduli are Voigt's averages, an upper bound. Neighbours are counted within 1.32 times the cation's usual distance to its three nearest anions, and their means are over the cations. The mean bond length averages each kind of bond's median. The formation energy is from the elements' crystals and molecules, with no correction. The electrons' responses are plain r²SCAN's. The spectrum is of independent electrons on a finer mesh, with the empty bands raised by HSE06's shift. Tauc's line is fitted where α is 30,000 to 200,000 per cm, and no gap is given where it ends well below the cells' lowest transitions. The index is at 633 nm, from ε∞ in a finite field, with that spectrum's dispersion.", "check_against_measurements": {"summary": "Against measurements on dense films and bulk glasses of oxides and oxynitrides, this method's mean error, and its root-mean-square error in a change, were: density 1% low and 5% (45 cases); Young's modulus 18% low and 21% (29 cases); index 1% high and 3% (34 cases); dielectric constant κ 3% low and 37% (76 cases); Tauc gap 13% low and 23% (31 cases, and 1 with no value). Over amorphous materials of all sorts, they were 1% high and 2% for 50 bond lengths, and 1% high and 13% for 53 coordination numbers. No formation energy or thermal conductivity was compared.", "properties": {"density": {"bar": "met", "least_change_taken_as_resolved": "12%"}, "Young's modulus": {"bar": "missed, with an error in a change of 21% (23% among films), against a bar of 11% and 64% for predicting no change", "least_change_taken_as_resolved": "26%"}, "refractive index": {"bar": "missed, with an error in a change of 4.1% among films, against a bar of 3.5% and 19% for predicting no change", "least_change_taken_as_resolved": "7%"}, "dielectric constant κ": {"bar": "missed, with an error in a change of 37% (45% among films), against a bar of 15% and 90% for predicting no change", "least_change_taken_as_resolved": "57%"}, "Tauc gap": {"bar": "missed, with an error in a change of 23%, against a bar of 9% and 39% for predicting no change", "least_change_taken_as_resolved": "26%"}, "mean bond length": {"bar": "missed, with an error in a change of 2.7% among films, against a bar of 2% and 22% for predicting no change", "least_change_taken_as_resolved": "4%"}, "mean coordination number": {"bar": "missed, with an error in a change of 13% (15% among films), against a bar of 10% and 69% for predicting no change", "least_change_taken_as_resolved": "17%"}}}, "atoms_in_the_cell": {"Al": 11, "B": 13, "O": 64, "Si": 14}, "density_g_per_cm3": 2.236, "youngs_modulus_gpa": 52.593, "mean_coordination": 3.737, "mean_bond_length_angstrom": 1.604, "formation_energy_ev_per_atom": -2.857, "static_dielectric_constant": 4.434, "refractive_index": 1.497, "tauc_gap_ev": 6.95, "bulk_modulus_gpa": 32.763, "shear_modulus_gpa": 21.337, "electronic_dielectric_constant": 2.216, "hse06_gap_between_levels_at_gamma_ev": 6.321, "failures": [], "structure_from_the_learned_potential": {"cubic_cell_side_angstrom": 11.186, "positions_angstrom": {"Al": [[10.27, 7.722, 7.999], [6.779, 6.628, 8.701], [4.924, 0.781, 10.349], [4.936, 9.352, 0.048], [7.467, 5.001, 11.182], [2.594, 3.412, 5.97], [1.172, 1.146, 1.642], [4.606, 6.226, 10.85], [0.467, 5.949, 5.375], [7.52, 2.097, 4.808], [5.691, 2.798, 1.872]], "B": [[10.841, 9.913, 1.785], [1.5, 9.491, 7.839], [9.143, 6.726, 10.066], [9.543, 5.681, 3.896], [8.593, 9.911, 7.305], [7.509, 4.25, 2.858], [5.717, 0.286, 6.435], [4.521, 6.607, 2.509], [6.585, 2.612, 10.123], [10.726, 8.302, 0.015], [7.039, 1.805, 7.829], [1.205, 6.673, 11.144], [8.406, 10.717, 4.945]], "O": [[9.245, 8.777, 7.124], [2.875, 3.394, 4.266], [6.307, 6.1, 10.398], [5.864, 5.634, 7.657], [0.294, 7.389, 0.675], [5.617, 10.653, 7.495], [7.958, 0.558, 4.202], [2.724, 9.318, 8.523], [4.071, 3.409, 1.955], [3.526, 7.088, 3.301], [10.252, 3.703, 7.752], [8.583, 6.592, 8.811], [1.696, 7.104, 5.146], [8.26, 10.805, 6.318], [3.776, 8.816, 5.309], [5.847, 8.747, 1.319], [3.514, 1.078, 9.474], [7.436, 3.607, 10.14], [8.964, 9.595, 4.471], [1.264, 2.838, 2.142], [8.775, 2.934, 5.619], [10.821, 6.21, 7.097], [10.542, 9.557, 0.438], [8.012, 10.249, 8.54], [8.9, 5.99, 11.143], [6.152, 9.049, 4.01], [10.639, 1.317, 6.702], [8.332, 2.038, 7.963], [5.865, 6.694, 2.902], [6.252, 1.818, 8.988], [8.474, 5.088, 3.227], [4.221, 6.166, 1.297], [0.617, 8.504, 7.97], [3.474, 6.789, 8.031], [6.883, 3.204, 3.537], [8.086, 8.167, 2.431], [4.02, 10.161, 3.111], [9.507, 7.032, 4.249], [1.789, 7.322, 10.084], [10.641, 8.892, 2.689], [0.061, 11.119, 2.17], [5.827, 2.143, 0.014], [2.066, 1.846, 6.433], [3.663, 5.064, 10.008], [1.152, 4.504, 6.261], [4.225, 6.267, 5.645], [1.287, 10.599, 7.079], [5.79, 10.382, 10.023], [6.962, 4.228, 1.548], [0.954, 1.377, 8.79], [2.105, 3.005, 10.501], [10.079, 7.797, 9.995], [4.256, 10.935, 0.62], [5.521, 1.147, 2.452], [10.651, 5.052, 4.265], [2.869, 1.145, 2.507], [6.275, 8.27, 8.524], [6.42, 1.542, 6.548], [4.186, 7.99, 10.329], [5.176, 11.163, 5.245], [1.534, 0.635, 0.049], [1.173, 4.845, 8.906], [3.723, 4.175, 7.057], [1.437, 5.378, 0.219]], "Si": [[6.494, 8.175, 2.667], [2.159, 4.548, 10.19], [0.986, 0.992, 7.219], [2.036, 1.473, 9.981], [4.774, 9.763, 4.481], [4.335, 5.654, 7.149], [2.76, 2.904, 2.76], [9.549, 2.483, 6.945], [6.46, 9.831, 8.617], [0.262, 4.752, 7.619], [4.221, 0.272, 2.2], [9.314, 8.433, 3.454], [2.985, 7.843, 9.131], [3.264, 7.307, 4.885]]}}, "structure_relaxed_by_dft": {"cubic_cell_side_angstrom": 11.126, "positions_angstrom": {"Al": [[10.201, 7.669, 7.932], [6.756, 6.586, 8.613], [4.921, 0.777, 10.29], [4.948, 9.301, 0.082], [7.44, 4.99, 11.125], [2.56, 3.397, 5.937], [1.163, 1.152, 1.648], [4.589, 6.192, 10.76], [0.38, 5.934, 5.311], [7.421, 2.119, 4.81], [5.673, 2.793, 1.87]], "B": [[10.784, 9.882, 1.788], [1.493, 9.402, 7.734], [9.114, 6.707, 10.01], [9.491, 5.622, 3.898], [8.543, 9.869, 7.253], [7.43, 4.282, 2.873], [5.656, 0.309, 6.41], [4.478, 6.572, 2.493], [6.561, 2.606, 10.088], [10.688, 8.27, 0.016], [6.983, 1.808, 7.791], [1.231, 6.642, 11.102], [8.344, 10.691, 4.901]], "O": [[9.217, 8.753, 7.052], [2.879, 3.391, 4.244], [6.288, 6.074, 10.308], [5.86, 5.593, 7.552], [0.311, 7.359, 0.683], [5.582, 10.638, 7.487], [7.885, 0.596, 4.167], [2.72, 9.282, 8.433], [4.051, 3.406, 1.912], [3.464, 7.066, 3.257], [10.223, 3.65, 7.731], [8.559, 6.574, 8.745], [1.624, 7.077, 5.094], [8.149, 10.754, 6.274], [3.73, 8.751, 5.3], [5.885, 8.695, 1.336], [3.507, 1.049, 9.411], [7.416, 3.599, 10.086], [8.953, 9.59, 4.433], [1.26, 2.853, 2.1], [8.691, 2.944, 5.607], [10.707, 6.158, 7.027], [10.482, 9.526, 0.442], [7.988, 10.194, 8.509], [8.871, 5.976, 11.09], [6.126, 8.994, 4.033], [10.554, 1.28, 6.637], [8.281, 2.0, 7.933], [5.815, 6.639, 2.931], [6.204, 1.808, 8.958], [8.355, 5.152, 3.276], [4.217, 6.152, 1.265], [0.638, 8.392, 7.899], [3.492, 6.753, 7.993], [6.799, 3.232, 3.545], [8.082, 8.036, 2.517], [3.997, 10.087, 3.092], [9.616, 6.984, 4.298], [1.823, 7.308, 10.056], [10.627, 8.84, 2.682], [0.025, 11.1, 2.182], [5.811, 2.133, 0.045], [2.036, 1.83, 6.399], [3.671, 4.992, 9.947], [1.142, 4.503, 6.207], [4.144, 6.19, 5.584], [1.249, 10.486, 6.946], [5.79, 10.319, 9.991], [6.928, 4.236, 1.547], [0.932, 1.236, 8.736], [2.032, 2.961, 10.381], [10.052, 7.773, 9.933], [4.258, 10.879, 0.628], [5.494, 1.156, 2.482], [10.565, 4.916, 4.231], [2.849, 1.147, 2.517], [6.249, 8.223, 8.426], [6.35, 1.578, 6.506], [4.2, 7.967, 10.272], [5.102, 11.109, 5.232], [1.559, 0.596, 0.076], [1.167, 4.883, 8.851], [3.693, 4.124, 7.045], [1.457, 5.339, 0.225]], "Si": [[6.486, 8.104, 2.702], [2.152, 4.509, 10.117], [0.96, 0.935, 7.143], [2.02, 1.411, 9.914], [4.73, 9.7, 4.476], [4.313, 5.604, 7.094], [2.748, 2.911, 2.734], [9.489, 2.46, 6.908], [6.432, 9.781, 8.573], [0.26, 4.734, 7.567], [4.202, 0.275, 2.204], [9.331, 8.38, 3.491], [2.995, 7.824, 9.075], [3.193, 7.259, 4.844]]}}, "run_times": ["melt and quench on the learned potential PET-MAD-S 1.6, 6 runs (97 to 102 atoms): 2,773 to 7,782 s each on 4 vCPUs (AMD EPYC, Intel Xeon).", "r²SCAN+rVV10 relaxation in VASP, 6 runs (97 to 102 atoms): 189 to 561 s each on 16 vCPUs (AMD EPYC, Intel Xeon).", "r²SCAN response to a field in VASP, 4 runs (97 to 102 atoms): 682 to 1,492 s each on 16 vCPUs (AMD EPYC, Intel Xeon).", "r²SCAN response to a field in VASP (again, by damped steps, as the Born charges had missed their sum rule), 3 runs (97 to 102 atoms): 1,455 to 2,037 s each on 16 vCPUs (AMD EPYC, Intel Xeon).", "r²SCAN+rVV10 force constants in VASP, 4 runs (97 to 102 atoms): 389 to 503 s each on 16 vCPUs (AMD EPYC, Intel Xeon).", "r²SCAN+rVV10 elastic constants in VASP, 6 runs (97 to 102 atoms): 783 to 1,058 s each on 16 vCPUs (AMD EPYC, Intel Xeon).", "HSE06 levels in VASP, 4 runs (97 to 102 atoms): 100 to 159 s each on 16 vCPUs (AMD EPYC, Intel Xeon).", "r²SCAN optical spectrum in VASP, 4 runs (97 to 102 atoms): 415 to 799 s each on 16 vCPUs (AMD EPYC, Intel Xeon)."]}